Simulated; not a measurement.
{"title": "A matched pair for the selective deposition of HfO₂: HfI₄, with BuPO₃H₂ as the inhibitor, on W(110) and on SiO₂", "precursor": "HfI₄ [hafnium tetraiodide]", "inhibitor": "BuPO₃H₂ [butylphosphonic acid]", "co-reactant": "H₂O [water]", "series": ["Selective deposition: each precursor, after BuPO₃H₂ [butylphosphonic acid], on two surfaces. The first is bare W(110), and the second is amorphous SiO₂ with 4.1 OH per nm²", "Selective deposition: HfI₄ [hafnium tetraiodide], after each inhibitor, on two surfaces. The first is bare W(110), and the second is amorphous SiO₂ with 4.1 OH per nm²"], "method": "Plane-wave PAW DFT, on periodic slabs. Learned potentials quenched any glass and proposed the poses and paths, and r²SCAN+rVV10 refined the lowest, so it gives the structures, bond lengths and charges. The other functionals' energies are single points on those structures, with hybrids only where the slab has a gap. A lower pose or path may exist, and only a few sorts of first reaction were searched. On a layer those were up to three sorts at what is left of the surface, and one attack on the inhibitor.", "known_errors": "Such calculations failed our test of whether they predict a measured selectivity. A kinetic rule, which we fixed beforehand, turned their energies into a call of growth on one surface, on the other, or with no selectivity. It was right for 22 of 50 published cases (44%), where always saying “no selectivity” is right for 25. Of the 25 selective cases it got 6 and had 3 backwards, and it called 9 of the other 25 selective. Where all the functionals agreed it was right for 19 of 38. On 24 further cases it got 11, as does that same guess. This tests the slabs, the energies and that rule together, and says nothing of any one energy's accuracy. The simpler comparisons of rates that are given here weren't tested themselves, and neither they nor the methods' agreement should be read as a forecast of whether or where a film grows. Each surface is one small, ideal patch, which is taken to stay as it is. A rate is that of the most reactive site that was found, however scarce, so a face with few such sites can seem as reactive as one with many. Steps, grain boundaries, dirt, later reactions, the precursor's decomposition in the gas and the growth of nuclei are left out, so a ratio of first steps' rates isn't a film's selectivity. This method's transition states missed our check against measurements: r²SCAN+rVV10 put 18 of 19, mostly of small molecules on silicon and metals, lower against the gas than experiments do, and was off by 0.38 eV on average (76% of their mean size, or 3.7 decades in a rate at 250 °C), and rev-vdW-DF2 by 0.30 eV (59%). A second check judged r²SCAN+rVV10's mean errors by pass marks that we fixed beforehand. Its measurements are mostly of small molecules, and its desorptions mostly of weakly bound ones, near 200 K. The 55 free-energy barriers to desorption from metals were 22% off, mostly too high, which passes, but is no better than guessing one value for all (rev-vdW-DF2 was 30% off, mostly too low, and misses). Without Au and Ag r²SCAN+rVV10's error is 32%, which would miss. The 31 on bare oxides and graphite were 18% off, which passes (rev-vdW-DF2 was 29% off, and misses). The 20 prefactors of desorption were 1.5 decades off, mostly too high, which only just passes, but is no better than guessing one value for all. The 16 free-energy barriers to a first reaction on metals were 26% off, mostly too low, which misses (rev-vdW-DF2 was 26% off, mostly too low, and misses). The 14 free-energy barriers to a layer's decomposition on metals were 51% off, mostly too high, which misses, and is no better than guessing one value for all (rev-vdW-DF2 was 50% off, and misses). The worst was four times too high, in a perfect layer that left its fragments no free site, and 3 more layers gave no value. The 10 chances that a precursor reacts at a collision were 4.2 decades off, too high in 8, which misses, and is no better than guessing one value for all (rev-vdW-DF2 was 4.0 decades off, too high in 8, and misses). About half of those references are our estimates from the dose that saturates a face, whereas the calculation is for its best site. The 12 chances that H₂ or CH₄ reacts at a collision with a metal were 1.6 decades off, too high in 12, which passes (rev-vdW-DF2 was 1.0 decades off, too high in 10, and passes). The 43 full layers' densities were 27% off, which misses. On metals the outcome was right for 42 of 43 molecules that react on heating, and 18 of 27 that leave whole, which misses. Another 5 of its slowest cases hadn't ended. No rate was checked for a precursor of Mo, Ru or Hf, on a native oxide, or for any precursor on a layer. The SiO₂ slab isn't in its lowest form. The values here count from the slab as it was prepared, unless they say otherwise.", "definitions": "Energies are electronic ones, in eV, with no zero-point term. A binding energy, a top and a reaction energy count from the surface and the molecule apart, and are negative where they lie lower. A reaction's top is its highest saddle, or what stands in for one, and its products may lie higher still. Its barrier is that top above the whole molecule's bound state, as it's given. No barrier was searched between that state and the gas or a path's start, so the desorption barrier is taken as the binding's size. A reaction's values are those of the site where its path was followed, and its product may lie lower at another. A table of the fastest reaction's rates takes each method's own fastest at each temperature. But on a layer each reaction's way in from the gas was followed too, and gives the top where it's the harder step. A layer's loss counts from the intact layer, with any co-reactant apart. It's that of one of the better-held molecules, so a weaker one may go sooner, and the last ones later. A method that has no value for it is given r²SCAN+rVV10's in the fates. Those and the uptakes are a freshly dosed layer's, before any co-reactant. A star marks what is bound to the surface, and ·H a molecule or ligand that has taken up a hydrogen.", "rates": {"about": "Rates are by transition-state theory, from each named method's energies on r²SCAN+rVV10's structures, with a value for each temperature. The spread is the range of the methods' logarithms. rev-vdW-DF2 and optB88-vdW are close kin, so their agreement shows little. Gases are ideal, with their translation, rigid rotation, symmetry number and spin. Calculated vibrations are r²SCAN+rVV10's harmonic ones, of the whole molecule and of the surface's light atoms that it engages. A small imaginary one counts as real, and any under 50 cm⁻¹ is raised to that. Vibrations from the clean face are r²SCAN+rVV10's harmonic ones for the same sort of state without the inhibitor, so they leave out any entropy that crowding takes. Estimated vibrations come from a rule of ours, which turns a gas's rigid motions into soft vibrations and is fitted to calculated ones, so their prefactors are only typical ones. On 919 calculated states, most of them outside that fit, it misses the free energy's thermal part by 12% on average (about 13-fold in a rate at 280 °C), and by far more with bulky ligands, so it's shifted to match a like calculated state where there is one. Every site is taken to cover 0.2 nm², to match the calculated one, to ignore its neighbours and to trap each molecule that strikes it while it's empty. Desorption follows from that by detailed balance. “At once” marks a constant over kT/h, about 10¹³ s⁻¹, where this theory fails and no spread is given. A reaction's rate is how fast an unreacted site is converted for good, if that were its only reaction. A product can fall back until its by-product leaves, or until a further step uses it up, which is assumed to take a second. Only the time that a site spends unreacted is counted, so a rate can exceed that step's. A layer's group that leaves as a molecule counts as lost only once it's in the gas. An H atom that splits off an arriving molecule on a metal is assumed not to return. The rate includes the wait for a molecule, so it can't exceed the collisions, and methods that all reach that limit may still differ on the barrier. Tunnelling, other conformers and a weakly bound molecule's free gliding are left out, so the spread isn't the whole error. These are single steps on an ideal face, and not rates of growth.", "celsius": [150, 250, 350], "pressures_Pa": {"precursor": 10, "inhibitor": 100, "co-reactant": 100}}, "surfaces": {"W(110)": {"is": "bare W(110)", "work_function_eV": {"r²SCAN+rVV10": 4.99}}, "SiO₂": {"is": "amorphous SiO₂ with 4.1 OH per nm²", "note": "This is one patch of 1.5 nm² of one glass, whose sites differ from each other and from other patches'. It has strained small rings, and hollows about 5 Å deep.", "its_form_here": "These are the values of another form of the surface, 0.02 eV below the prepared one in r²SCAN+rVV10, to which it relaxed once a molecule was taken off.", "slab's_band_edges_from_the_vacuum_eV": {"r²SCAN+rVV10": {"highest_filled": -7.92, "lowest_empty": -1.74}, "HSE06-D3(BJ)": {"highest_filled": -8.86, "lowest_empty": -1.55}}}}, "precursor_on_the_clean_surfaces": {"W(110)": {"cell": "1.13 nm², 64 atoms before the gas, 3×3 k-points and 510 eV", "whole_molecule": {"held_by": "4 bonds between its Hf and the face's W and 8 bonds between its I and the face's W", "shortest_distances_Å": {"its Hf to the face's W": 2.75, "its I to the face's W": 2.88}, "its_most_stretched_bond": "Hf–I, by 20%", "bader_charge_of_the_bound_molecule_e": -0.61, "binding_energy_eV": {"r²SCAN+rVV10": -5.53, "rev-vdW-DF2": -4.93, "optB88-vdW": -4.64, "spread": "0.89 eV (16%)"}, "vibrations": "calculated", "desorption": {"log10_prefactor_per_second_at_250_C": 18.0, "log10_rate_constant_per_second": {"r²SCAN+rVV10": [-46.6, -34.3, -25.9], "rev-vdW-DF2": [-39.4, -28.4, -21.0], "optB88-vdW": [-36.0, -25.7, -18.7], "spread": [10.6, 8.6, 7.2]}}}, "fastest_reaction_by_r²SCAN+rVV10_at_250_C": {"equation": "HfI₄ → HfI₃* + I*", "doubts": ["Some of these results are doubtful; see the notes after them."], "sort": "scission of its Hf–I bond", "lengths_at_its_top_Å": {"Hf–I, parting": 4.06}, "bader_charge_of_the_gas's_atoms_at_its_end_e": -0.66, "reaction_energy_eV": {"r²SCAN+rVV10": -5.5, "rev-vdW-DF2": -4.94, "optB88-vdW": -4.68, "spread": "0.82 eV (15%)"}, "vibrations": "calculated", "log10_prefactor_per_second_at_250_C": 12.3, "notes_on_the_results": {"doubts": ["By r²SCAN+rVV10 at 250 °C its product mostly falls back, so its rate rests on the assumed further step, and would be higher if that is quicker, as when its parts move apart on the metal or one of them desorbs."]}}}, "SiO₂": {"whole_molecule": {"held_by": "2 bonds between its Hf and the face's O and 1 hydrogen bond between its I and the face's H", "shortest_distances_Å": {"its Hf to the face's O": 2.27, "its I to the face's H": 2.64}, "its_most_stretched_bond": "Hf–I, by 6%", "bader_charge_of_the_bound_molecule_e": -0.02, "binding_energy_eV": {"r²SCAN+rVV10": -1.35, "rev-vdW-DF2": -1.09, "optB88-vdW": -1.35, "HSE06-D3(BJ)": -1.64, "ωB97M-V": -1.52, "spread": "0.55 eV (41%)"}, "vibrations": "calculated", "desorption": {"log10_prefactor_per_second_at_250_C": 18.6, "log10_rate_constant_per_second": {"r²SCAN+rVV10": [3.4, 6.3, 8.3], "rev-vdW-DF2": [6.5, 8.8, 10.4], "optB88-vdW": [3.4, 6.3, 8.3], "HSE06-D3(BJ)": [0.0, 3.5, 5.9], "ωB97M-V": [1.4, 4.7, 6.9], "spread": [6.5, 5.3, 4.5]}}}, "fastest_reaction_by_r²SCAN+rVV10_at_250_C": {"equation": "O–H* + HfI₄ → O–HfI₃* + HI", "sort": "exchange of its I with the face's O–H", "lengths_at_its_top_Å": {"O–H, parting": 1.35, "H–I, forming": 1.8, "Hf–O, forming": 2.02}, "reaction_energy_with_the_by_product_in_the_gas_eV": {"r²SCAN+rVV10": -0.58, "rev-vdW-DF2": -0.41, "optB88-vdW": -0.64, "HSE06-D3(BJ)": -0.67, "ωB97M-V": -0.8, "spread": "0.39 eV (67%)"}, "the_same_with_the_product_settled_to_a_lower_form_which_the_rates_do_not_use_eV": {"r²SCAN+rVV10": -0.7, "rev-vdW-DF2": -0.58, "optB88-vdW": -0.75, "HSE06-D3(BJ)": -0.79, "ωB97M-V": -0.87, "spread": "0.29 eV (41%)"}, "desorption_barrier_of_the_by_product_eV": {"r²SCAN+rVV10": 0.32, "rev-vdW-DF2": 0.29, "optB88-vdW": 0.37, "HSE06-D3(BJ)": 0.41, "ωB97M-V": 0.3, "spread": "0.12 eV (38%)"}, "vibrations": "calculated", "log10_prefactor_per_second_at_250_C": 13.8}}}, "inhibitor_on_the_clean_surfaces": {"W(110)": {"cell": "1.13 nm², 64 atoms before the gas, 3×3 k-points and 540 eV", "whole_molecule": {"held_by": "1 bond between its O and the face's W", "shortest_distances_Å": {"its O to the face's W": 2.05}, "its_most_stretched_bond": "O–H, by 4%", "bader_charge_of_the_bound_molecule_e": -0.1, "binding_energy_eV": {"r²SCAN+rVV10": -2.02, "rev-vdW-DF2": -1.74, "optB88-vdW": -1.84, "spread": "0.28 eV (14%)"}, "vibrations": "calculated", "desorption": {"log10_prefactor_per_second_at_250_C": 19.5, "log10_rate_constant_per_second": {"r²SCAN+rVV10": [-4.1, 0.4, 3.4], "rev-vdW-DF2": [-0.9, 3.0, 5.6], "optB88-vdW": [-2.0, 2.1, 4.9], "spread": [3.2, 2.6, 2.2]}}}, "fastest_reaction_by_r²SCAN+rVV10_at_250_C": {"equation": "BuPO₃H₂ → O₂P(OH)Bu* + H*, by O–H scission", "doubts": ["Some of these results are doubtful; see the notes after them."], "sort": "scission of its O–H bond", "lengths_at_its_top_Å": {"O–H, parting": 1.14}, "bader_charge_of_the_gas's_atoms_at_its_end_e": -1.26, "reaction_energy_eV": {"r²SCAN+rVV10": -3.89, "rev-vdW-DF2": -3.4, "optB88-vdW": -3.48, "spread": "0.49 eV (13%)"}, "vibrations": "calculated", "notes_on_the_results": {"doubts": ["Its reaction energy is that of a lower form of the product, to which no way was calculated."]}}, "other_reactions": [{"equation": "BuPO₃H₂ → C₄H₁₀O₃P* + H*, by C–H scission", "doubts": ["Some of these results are doubtful; see the notes after them."], "r²SCAN+rVV10": {"reaction_energy_eV": -2.58}, "notes_on_the_results": {"doubts": ["Its reaction energy is that of a lower form of the product, to which no way was calculated."]}}]}, "SiO₂": {"whole_molecule": {"held_by": "2 hydrogen bonds between its O and the face's H and 2 hydrogen bonds between its H and the face's O", "shortest_distances_Å": {"its O to the face's H": 1.61, "its H to the face's O": 1.77}, "bader_charge_of_the_bound_molecule_e": 0.02, "binding_energy_eV": {"r²SCAN+rVV10": -1.62, "rev-vdW-DF2": -1.52, "optB88-vdW": -1.73, "HSE06-D3(BJ)": -1.7, "ωB97M-V": -1.57, "spread": "0.21 eV (13%)"}, "vibrations": "calculated", "desorption": {"log10_prefactor_per_second_at_250_C": 20.7, "log10_rate_constant_per_second": {"r²SCAN+rVV10": [2.3, 5.8, 8.2], "rev-vdW-DF2": [3.5, 6.8, 9.0], "optB88-vdW": [1.0, 4.8, 7.3], "HSE06-D3(BJ)": [1.3, 5.0, 7.5], "ωB97M-V": [2.9, 6.3, 8.6], "spread": [2.5, 2.0, 1.7]}}}, "fastest_reaction_by_r²SCAN+rVV10_at_250_C": {"equation": "OH* + BuPO₃H₂ → O₂P(OH)Bu* + H₂O", "sort": "condensation of its O–H with the face's O–H group", "lengths_at_its_top_Å": {"O–H, parting": 1.57, "Si–O, parting": 2.0, "H–O, forming": 1.0, "Si–O, forming": 1.71}, "reaction_energy_with_the_by_product_in_the_gas_eV": {"r²SCAN+rVV10": -0.85, "rev-vdW-DF2": -0.8, "optB88-vdW": -0.96, "HSE06-D3(BJ)": -0.97, "ωB97M-V": -0.88, "spread": "0.17 eV (20%)"}, "the_same_with_the_product_settled_to_a_lower_form_which_the_rates_do_not_use_eV": {"r²SCAN+rVV10": -1.06, "rev-vdW-DF2": -1.01, "optB88-vdW": -1.19, "HSE06-D3(BJ)": -1.18, "ωB97M-V": -1.04, "spread": "0.18 eV (17%)"}, "desorption_barrier_of_the_by_product_eV": {"r²SCAN+rVV10": 0.46, "rev-vdW-DF2": 0.36, "optB88-vdW": 0.41, "HSE06-D3(BJ)": 0.38, "ωB97M-V": 0.41, "spread": "0.10 eV (22%)"}, "vibrations": "calculated", "log10_prefactor_per_second_at_250_C": 12.1}, "other_reactions": [{"equation": "BuPO₃H₂ → O₂P(OH)Bu* + H*, by O–H scission, opening one of the face's Si–O bonds", "doubts": ["Some of these results are doubtful; see the notes after them."], "r²SCAN+rVV10": {"reaction_energy_eV": -1.45}, "notes_on_the_results": {"doubts": ["At 250 °C its product mostly falls back.", "Its top has no imaginary vibration among the atoms that were moved, so it's very flat, or needs more of the face to move.", "Its reaction energy is that of a lower form of the product, to which no way was calculated."]}}]}}, "inhibitor_layers": {"W(110)": {"form": "a layer of PC₄H₁₀O₃ from BuPO₃H₂, held by O–W bonds (BuPO₃H₂ → PC₄H₁₀O₃* + ½ H₂)", "doubts": ["Some of these results are doubtful; see the notes after them."], "molecules_in_the_cell": 8, "molecules_per_nm2": 5.4, "height_Å": 8.8, "bonds_to_the_face": {"O–W": {"for_each_molecule": 2.2, "mean_Å": 2.17}}, "share_of_the_face_hidden_from_above": 1.0, "widest_opening_from_above_Å": 0.1, "widest_opening_with_one_missing_Å": 0.1, "energy_of_adding_the_first_eV": {"r²SCAN+rVV10": -2.98, "rev-vdW-DF2": -2.68, "optB88-vdW": -2.82, "spread": "0.30 eV (10%)"}, "loss_by_heat": {"equation": "PC₄H₁₁O₃* → PC₄H₁₀O₂* + HO*", "doubts": ["An acid's layer on a metal may also decompose by C–H scission, which wasn't searched, and so may go far sooner than this.", "Some of these results are doubtful; see the notes after them."], "vibrations": "estimated", "notes_on_the_results": {"doubts": ["By r²SCAN+rVV10 at 250 °C its product mostly falls back, so its rate of crossing is an upper limit on its decomposing by this path.", "Its top has no imaginary vibration among the atoms that were moved, so it's very flat, or needs more of the face to move.", "In PC₄H₁₁O₃* → PC₄H₁₀O₂* + HO* nothing was followed to the gas. Its products lie where the path ended, which may be far above their lowest places. So the molecule may decompose nearly as fast as it crosses that top."]}}, "loss_by_H₂O": {"equation": "C₄H₁₀O₃P* + H₂O → BuPO₃H₂ + OH*", "doubts": ["Some of these results are doubtful; see the notes after them."], "note": "In r²SCAN+rVV10 its top is crossed far faster than this, and the rate is set by the escape of what leaves.", "vibrations": "calculated", "notes_on_the_results": {"doubts": ["Bonds other than its own changed too, and the energies include that.", "The layer is crowded, in that its weakest molecule gains 0.5 eV less than a lone one in r²SCAN+rVV10. Any one molecule's loss can relieve that, so a fast loss may only thin the layer.", "At the end of the path of C₄H₁₀O₃P* + H₂O → BuPO₃H₂ + OH*, what should leave has given a proton back to the co-reactant. So that state isn't the equation's products, and no energy is given for those on the surface."]}}, "notes_on_the_results": {"doubts": ["The program warned of the cell with 8 molecules (density in vacuum).", "The program warned of the cell with 9 molecules (density in vacuum)."]}}, "SiO₂": {"form": "a layer of PC₄H₁₀O₃ from BuPO₃H₂, held by O–Si bonds, in place of some of the face's OH (BuPO₃H₂ + OH* → PC₄H₁₀O₃* + H₂O)", "molecules_in_the_cell": 5, "molecules_per_nm2": 3.4, "height_Å": 6.0, "bonds_to_the_face": {"O–Si": {"for_each_molecule": 1.0, "mean_Å": 1.62}}, "hydrogen_bonds": {"the face's O–H to its O": {"for_each_molecule": 0.2, "mean_Å": 1.59}, "its O–H to the face's O": {"for_each_molecule": 0.2, "mean_Å": 1.89}}, "share_of_the_face_hidden_from_above": 0.88, "widest_opening_from_above_Å": 2.2, "widest_opening_with_one_missing_Å": 2.9, "face's_protons_left_in_the_cell": {"O–H": 1}, "energy_of_adding_the_first_eV": {"r²SCAN+rVV10": -1.03, "rev-vdW-DF2": -1.0, "optB88-vdW": -1.17, "HSE06-D3(BJ)": -1.16, "ωB97M-V": -1.01, "spread": "0.17 eV (17%)"}, "loss_by_heat": {"equation": "C₄H₁₀O₃P* + H* → BuPO₃H₂", "doubts": ["Some of these results are doubtful; see the notes after them."], "note": "In r²SCAN+rVV10 its top is crossed far faster than this, and the rate is set by the escape of what leaves.", "reaction_energy_with_the_by_product_in_the_gas_eV": {"r²SCAN+rVV10": 3.76, "rev-vdW-DF2": 3.46, "optB88-vdW": 3.73, "HSE06-D3(BJ)": 3.72, "ωB97M-V": 3.72, "spread": "0.30 eV (8%)"}, "vibrations": "calculated", "notes_on_the_results": {"doubts": ["The layer is crowded, in that its weakest molecule gains 0.4 eV less than a lone one in r²SCAN+rVV10. Any one molecule's loss can relieve that, so a fast loss may only thin the layer.", "At the end of the path of C₄H₁₀O₃P* + H* → BuPO₃H₂, what should leave has given a proton away, and is still bonded to the face's Si. So that state isn't the equation's products, and no energy is given for those on the surface."]}}, "loss_by_H₂O": {"equation": "C₄H₁₀O₃P* + H₂O → BuPO₃H₂ + OH*", "doubts": ["Some of these results are doubtful; see the notes after them."], "vibrations": "calculated", "notes_on_the_results": {"doubts": ["One of its bonds parts where no saddle was located, so its saddle is that of another stage.", "The layer is crowded, in that its weakest molecule gains 0.4 eV less than a lone one in r²SCAN+rVV10. Any one molecule's loss can relieve that, so a fast loss may only thin the layer."]}}}}, "precursor_on_a_full_layer": {"W(110)": {"note": "These take the layer as given, though r²SCAN+rVV10 doesn't show it to stay at 150 or 250 or 350 °C.", "cell": "1.48 nm², with 228 atoms in the slab and its layer, 2×2 k-points and a cutoff of 540 eV", "whole_molecule": {"held_by": "no bond or hydrogen bond, going by distances", "shortest_distances_Å": {"its Hf to an inhibitor's H": 3.08}, "height_of_its_Hf_above_the_undisturbed_layer's_highest_heavy_atom_Å": 2.7, "bader_charge_of_the_bound_molecule_e": -0.17, "binding_energy_eV": {"r²SCAN+rVV10": -0.62, "rev-vdW-DF2": -0.57, "optB88-vdW": -0.79, "spread": "0.22 eV (35%)"}, "vibrations": "estimated", "desorption": {"log10_prefactor_per_second_at_250_C": 17.8, "log10_rate_constant_per_second": {"r²SCAN+rVV10": [11.8, 13.0, "at once"], "rev-vdW-DF2": [12.4, "at once", "at once"], "optB88-vdW": [9.8, 11.3, 12.3], "spread": [2.6, null, null]}}}}, "SiO₂": {"whole_molecule": {"held_by": "bonding of its Hf to an inhibitor's O and hydrogen bonding of its I to an inhibitor's H", "shortest_distances_Å": {"its I to an inhibitor's H": 2.26, "its Hf to an inhibitor's O": 1.99}, "height_of_its_Hf_above_the_undisturbed_layer's_highest_heavy_atom_Å": -3.3, "bader_charge_of_the_bound_molecule_e": 0.08, "binding_energy_eV": {"r²SCAN+rVV10": -1.67, "rev-vdW-DF2": -1.22, "optB88-vdW": -1.69, "HSE06-D3(BJ)": -2.02, "ωB97M-V": -2.13, "spread": "0.91 eV (54%)"}, "vibrations": "estimated", "desorption": {"log10_prefactor_per_second_at_250_C": 17.9, "log10_rate_constant_per_second": {"r²SCAN+rVV10": [-2.0, 1.8, 4.4], "rev-vdW-DF2": [3.4, 6.2, 8.1], "optB88-vdW": [-2.2, 1.7, 4.3], "HSE06-D3(BJ)": [-6.2, -1.5, 1.6], "ωB97M-V": [-7.4, -2.6, 0.7], "spread": [10.8, 8.8, 7.4]}}}, "fastest_reaction_by_r²SCAN+rVV10_at_250_C": {"equation": "[C₄H₉O₃P]H* + HfI₄ → [C₄H₉O₃P]HfI₃* + HI, where the inhibitor's group is in square brackets", "doubts": ["Some of these results are doubtful; see the notes after them."], "sort": "an attack at the inhibitor's own O–H", "lengths_at_its_top_Å": {"O–H, parting": 1.36, "H–I, forming": 1.79, "Hf–O, forming": 2.17}, "reaction_energy_with_the_by_product_in_the_gas_eV": {"r²SCAN+rVV10": -1.08, "rev-vdW-DF2": -0.81, "optB88-vdW": -1.15, "HSE06-D3(BJ)": -1.26, "ωB97M-V": -1.51, "spread": "0.70 eV (65%)"}, "desorption_barrier_of_the_by_product_eV": {"r²SCAN+rVV10": 0.56, "rev-vdW-DF2": 0.47, "optB88-vdW": 0.64, "HSE06-D3(BJ)": 0.69, "ωB97M-V": 0.65, "spread": "0.22 eV (39%)"}, "vibrations": "estimated", "log10_prefactor_per_second_at_250_C": 13.1, "notes_on_the_results": {"doubts": ["Its product's acid group has another O that could also bond to the Hf. That chelate wasn't searched for, and may be lower."]}}, "other_reactions": [{"equation": "O–H* + HfI₄ → O–HfI₃* + HI", "doubts": ["Some of these results are doubtful; see the notes after them."], "r²SCAN+rVV10": {"reaction_energy_with_the_by_product_in_the_gas_eV": 0.07}, "notes_on_the_results": {"doubts": ["Its saddle wasn't followed down to the reactants and the products.", "In the learned potential its products didn't keep the equation's bonds while they lay together on the surface, so only their energy apart is given.", "Other bonds changed too, or an inhibitor was pushed up, and the energies include that."]}}]}}, "precursor_on_a_layer_with_one_molecule_missing": {"W(110)": {"note": "These take the layer as given, though r²SCAN+rVV10 doesn't show it to stay at 150 or 250 or 350 °C.", "cell": "1.48 nm², with 210 atoms in the slab and its layer, 2×2 k-points and a cutoff of 540 eV", "not_searched": ["The products of an attack at the O that anchors the inhibitor, with a ligand going to the face's W didn't keep their bonds as DFT relaxed them."], "whole_molecule": {"held_by": "no bond or hydrogen bond, going by distances", "shortest_distances_Å": {"its I to an inhibitor's H": 3.13}, "height_of_its_Hf_above_the_undisturbed_layer's_highest_heavy_atom_Å": 2.9, "bader_charge_of_the_bound_molecule_e": -0.21, "binding_energy_eV": {"r²SCAN+rVV10": -0.62, "rev-vdW-DF2": -0.57, "optB88-vdW": -0.77, "spread": "0.20 eV (32%)"}, "vibrations": "estimated", "desorption": {"log10_prefactor_per_second_at_250_C": 17.8, "log10_rate_constant_per_second": {"r²SCAN+rVV10": [11.7, 12.9, "at once"], "rev-vdW-DF2": [12.4, "at once", "at once"], "optB88-vdW": [9.9, 11.5, 12.5], "spread": [2.5, null, null]}}}, "notes_on_the_results": {"doubts": ["The search met a form of the layer that lies 0.16 eV below the one that it was given, and its energies count from that."]}}, "SiO₂": {"whole_molecule": {"held_by": "bonding of its Hf to an inhibitor's O and hydrogen bonding of its I to an inhibitor's H", "shortest_distances_Å": {"its I to an inhibitor's H": 2.32, "its Hf to an inhibitor's O": 2.09}, "height_of_its_Hf_above_the_undisturbed_layer's_highest_heavy_atom_Å": -2.5, "bader_charge_of_the_bound_molecule_e": 0.01, "binding_energy_eV": {"r²SCAN+rVV10": -2.17, "rev-vdW-DF2": -1.81, "optB88-vdW": -2.3, "HSE06-D3(BJ)": -2.5, "ωB97M-V": -2.63, "spread": "0.82 eV (38%)"}, "vibrations": "estimated", "desorption": {"log10_prefactor_per_second_at_250_C": 17.9, "log10_rate_constant_per_second": {"r²SCAN+rVV10": [-8.4, -3.4, 0.0], "rev-vdW-DF2": [-4.1, 0.1, 3.0], "optB88-vdW": [-10.0, -4.7, -1.0], "HSE06-D3(BJ)": [-12.3, -6.5, -2.6], "ωB97M-V": [-13.9, -7.8, -3.7], "spread": [9.8, 7.9, 6.7]}}}, "other_reactions": [{"equation": "O–H* + HfI₄ → O–HfI₃* + HI", "doubts": ["Some of these results are doubtful; see the notes after them."], "r²SCAN+rVV10": {"reaction_energy_with_the_by_product_in_the_gas_eV": -0.98}, "notes_on_the_results": {"doubts": ["Its saddle wasn't followed down to the reactants and the products."]}}]}}, "comparison": {"about": "These are calculated steps on ideal slabs, and no forecast of whether or where a film grows, even where the methods agree. A rule that we built on such steps called 22 of 50 published cases of selective deposition rightly (44%), where always saying “no selectivity” gets 25. What follows comes from the same states as the rates above. The precursor's uptake is how often an empty site gains it for at least a second. Where the bound molecule stays that long, every collision is assumed to count, less any that a calculated saddle before that state turns back. Otherwise it's the collisions times the chance of its likeliest reaction that leaves its central atom there. It has a range where a product can fall back or carry that atom off, or where the whole molecule, if it ignored its neighbours, would fill most sites but leaves within a second, as the further step that uses that state up takes a second or no time. Where r²SCAN+rVV10 has a by-product leave within that second, its calculated exit is the further step, and gives no range. By our own criterion the inhibitor stays where a lone molecule takes the layer's form within 100 s at 100 Pa, and then can't return to the gas within a second. A form that loses an H to a metal, or an acidic one to a bare metallic nitride's N or a metal's adsorbed O (whose hop to the metal is assumed), stays instead unless it's over 0.2 eV uphill in free energy, with that H adsorbed or gone as H₂ at 0.1 Pa, and always where we lack the H's energy. The layer is then taken to be complete, unless heat removes one of its molecules, or takes one over the top of a scission on a metal (other than a β hydrogen's), within a second, which may only thin it, and the precursor then has no rate. Nor has it where a form that wouldn't last crosses such a top, or loses one of two fragments other than H, sooner than it returns to the gas. Otherwise, where no form stays the surface is taken to be clean, though a few molecules may still break there, and where only another form does, whose layer wasn't calculated, the precursor has no rate. A layer is full by our own cut-off on what a further molecule gains, and a missing molecule's site is as it was before the inhibitor came. Further bonds, cross-links and reactions of a molecule's leftover ligands are left out, and only a few sorts of loss were searched. A form that has given off a by-product is assumed not to return, though on a hydroxylated oxide it might, by taking a neighbouring OH's proton.", "the_inhibitor's_fate": {"W(110)": {"note": "These leave out a possible way of decomposing, which wasn't searched.", "r²SCAN+rVV10": ["thins or decomposes", "thins or decomposes", "thins or decomposes"], "rev-vdW-DF2": ["thins or decomposes", "thins or decomposes", "thins or decomposes"], "optB88-vdW": ["thins or decomposes", "thins or decomposes", "thins or decomposes"]}, "SiO₂": {"r²SCAN+rVV10": ["stays", "stays", "stays"], "rev-vdW-DF2": ["stays", "stays", "stays"], "optB88-vdW": ["stays", "stays", "stays"], "HSE06-D3(BJ)": ["stays", "stays", "stays"], "ωB97M-V": ["stays", "stays", "stays"]}}, "log10_of_the_precursor's_uptake_on_W(110)_over_that_on_SiO₂": {"without the inhibitor": {"r²SCAN+rVV10": [0.0, 0.0, 0.0], "rev-vdW-DF2": [0.0, 0.0, 0.2], "optB88-vdW": [0.0, 0.0, 0.0], "spread": [0.0, 0.0, 0.2]}}, "at_250_C": {"without the inhibitor": "By r²SCAN+rVV10, on W(110) the precursor binds by 5.5 eV and stays, and is assumed to be taken up at every collision, which is an upper limit, as any barrier on its way in is left out. On SiO₂ the precursor is taken up by reacting (O–H* + HfI₄ → O–HfI₃* + HI), at about 10^4 s⁻¹. Its calculated uptake is within tenfold on the two by all 3 methods. It's over 1 s⁻¹ on both by all 3 methods."}}, "run_times": {"about": "Measured hours of all the calculations that this pair draws on, most of which other records share. A card is a GPU.", "programs": ["dft", "dft", "PET-MAD-S 1.6.0", "dft-python", "simple-dftd3 1.7"], "r²SCAN+rVV10": {"core_hours": 1620.82}, "rev-vdW-DF2": {"core_hours": 254.24}, "optB88-vdW": {"core_hours": 219.38}, "HSE06-D3(BJ)": {"core_hours": 46.49, "card_hours": 0.19}, "ωB97M-V": {"core_hours": 123.23, "card_hours": 0.37}, "searches, and other runs": {"core_hours": 1069.24, "card_hours": 0.27}}}